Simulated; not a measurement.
{"step": "AlH3(N(CH3)3)* → AlH3* + N(CH3)3*", "covered_by": "iPr-amd*, 1 in the cell, or 0.5 a nm²", "abbreviations": {"iPr-amd": "N,N'-diisopropylacetamidinate, C8H17N2"}, "face": "θ-CuAl₂(001)", "about": "Part of a network of reactions for the thermal atomic layer deposition of CuAl2 on itself. The slab was cut from the crystal at rev-vdW-DF2's lattice (a = 6.044, c = 4.870 Å), and is 7.1 Å thick, with its lowest 55% of atoms held and Al outermost. In rev-vdW-DF2 it had the lowest surface energy of 29 endings of 9 low-index faces that aren't polar, each in its smallest cell, at chemical potentials midway between those of the film's equilibria with its two neighbouring solids. In rev-vdW-DF2's tests of this slab with Cl, CO and an adatom, a finer k-mesh than the energies' moved an energy of adsorption by up to 0.07 eV (5.8%), a wider cell (where the site was the same) by 0.02 eV (1.8%), and more held layers by 0.10 eV (8.0%), where the percentages are of those energies' mean size. The film is taken to be this form of the crystal, though it may grow in another, or be amorphous.", "method": "Plane-wave PAW DFT in our DFT code. rev-vdW-DF2 made the structures and vibrations, from starts that learned potentials proposed, and r²SCAN+rVV10, optB88-vdW and RPBE are single points on those structures. optB88-vdW is close kin to rev-vdW-DF2, so their agreement shows little. RPBE has no dispersion, so it binds large fragments too weakly, to the slab and to each other. A star marks what is adsorbed. Energies are electronic, with no zero-point energy unless they say so. PET-MAD ran with D3 dispersion. The slab is Al80Cu30, with its lowest 60 atoms held, in a cell of 1.83 nm² by 25 Å, with a dipole correction. Its k-mesh is 2×2 shifted for structures and 3×3 for energies, which are extrapolated from a Gaussian smearing of 0.2 eV. Each energy had a search for lower electronic states. rev-vdW-DF2's also tested for a magnet, and the other methods have spin only where it found one. In a bond or a structure the slab's atoms are marked (s) and the layer's (l), and z is from the slab's highest atom under the layer alone. Atoms count as bonded within 1.22 times the sum of their covalent radii plus 0.1 Å, and hollows of different stacking aren't told apart. Wavenumbers are with the slab held still, so by the reduced mass the stretch of a bond to one of its atoms is too low, by up to about half where that atom is much the lighter. The layer is held still too, so the stretch of a heavy atom's bond to one of its light atoms can be several times too low. The layer's copies are spectators, and whatever the equation names is added to them. Every structure has that same count, which stay whole on the slab but are arranged anew, and its energy is taken against the layer alone, as its own search arranged it, which needn't be the lowest way. What is added can squeeze the spectators into the rest of a small cell, which can cost more than on a wide face at this coverage. Only a metal atom that is added, bare or in a complex, may bond to spectators, and not if one of its ligands is their like. Any other bond to one counts as another species, and so as another step. Whether such a layer would form, or last at a process's temperature, isn't tested here. Each reactant and product is at its lowest found, in a cell of its own with the whole layer. But AlH3(N(CH3)3)* was sought by landing the free molecule, so a lower form may lie behind a barrier. A path may pass through such a form, and the values still count from the given one.", "the_layer_alone_in_rev-vdW-DF2": {"copies_by_their_bonds": {"N to 1 Al (×2)": 1}}, "search": "The learned potential PET-MAD began 18 scans and 40 guesses with the bonds half made, tried tops in 80 further arrangements of the spectators, and refined the lowest. DFT tried 4 of its lowest paths, and a lower one may exist. Moves between sites, of the spectators too, are taken to be faster than the step.", "known_errors": ["Against 15 barriers of small molecules on Ru, Rh, Ir and NiAl, derived from measurements (three are those of functionals that match molecular beams, one of them RPBE), the mean absolute error was 0.41 eV (46% of the mean size) in rev-vdW-DF2, 0.50 (55%) in r²SCAN+rVV10, 0.35 (39%) in optB88-vdW and 0.16 (18%) in RPBE. On average rev-vdW-DF2 put the 7 from the gas 0.56 eV (77%) too low, the 5 splittings on the surface 0.29 eV (31%) too low and the 3 recombinations 0.28 eV (22%) too high. In rev-vdW-DF2, 29 differences between them of over 0.2 eV (0.87 on average) were 58% off, and 86% had the right sign. So rev-vdW-DF2 missed our pass mark (0.2 eV and 25%, with differences under 50% off and 85% right in sign). RPBE met it. Trends between faces are barely tested. No measured case had a halogen, a precursor or a large ligand, or was on Mo or a silicide.", "In all 26 whole reactions that were checked against tabulated enthalpies (of metal halides, carbonyls and RuO₄), all four methods put the way from the gaseous precursor to the film too far uphill, by a mean 1.6 to 1.9 eV a molecule (47% to 57% of the mean size). Their spread doesn't show this error, and how it's shared among the steps is unknown.", "That check is of clean faces. Among spectators only two values were checked, water's binding among O on Ru and CO's barrier to burning among O on Rh (with 0.44 of a layer, against the measured 0.5), and the mean absolute error was 0.18 eV (20% of the mean size) in rev-vdW-DF2, 0.33 (37%) in r²SCAN+rVV10, 0.18 (21%) in optB88-vdW and 0.27 (30%) in RPBE. These are too few for a pass.", "A lower arrangement may exist. A fragment that is no step's reactant has seldom had such a start.", "Of 161 random states and tops on covered faces, a search twice as long from another seed found one lower by over 0.1 eV for 29 (18%), by 1.12 eV at most, and only a higher one for 25. It found one for 1 of the 2 that had none.", "In 14 random cases with no spin in the narrower cells, VASP's r²SCAN+rVV10 gave the saddles' heights over their two ends within 0.008 eV of this program's on average (1.0% of their mean size), and 0.04 eV at worst."], "outcome": "On the lowest proposed path DFT couldn't converge this step's saddle, so the barrier is only an estimate, which may be too high or too low. The top is no stationary point: DFT relaxed it with its reacting coordinates held where PET-MAD's path was highest, and with springs on any other bond within the adsorbate that was about to part. ", "top_above_the_reactants_eV": {"clean": {"rev-vdW-DF2": 0.82, "r²SCAN+rVV10": 0.97, "optB88-vdW": 0.81, "RPBE": 0.73}}, "top_above_the_free_molecule_eV": {"clean": {"rev-vdW-DF2": -0.93, "r²SCAN+rVV10": -1.03, "optB88-vdW": -0.91, "RPBE": -0.31}}, "entrance": "PET-MAD pressed the molecule through the layer onto the slab and lifted it off in several ways, and DFT relaxed only the highest point of the lowest one or two, with the height of its centre held and springs that keep its bonds from stretching far, which can raise it. A point whose layer then moved by over 0.8 Å is passed over, so the easiest way in may be lower. It lay 3.4 Å from the slab, and at -0.47 eV against the free molecule in rev-vdW-DF2. So no clear barrier over the gas was seen, but the potential may hide one further in. The layer moved by up to 0.5 Å in that relaxation, so a point further in may lie higher.", "in_rev-vdW-DF2": {"apart": {"AlH3(N(CH3)3)*": "Al to 4 Al and 1 Cu; H to 1 Al (×3)"}, "at_the_top": {"bonds_to_the_slab_Å": {"Al1–Cu(s)": [2.47], "Al1–Al(s)": [2.68, 2.77, 2.77, 2.77], "H15–Al(s)": [1.81], "H16–Al(s)": [1.79], "H17–Al(s)": [1.8]}, "own_bonds_Å": {"C2–N6": 1.46, "N6–C7": 1.46, "N6–C11": 1.46, "Al1–H15": 1.76, "Al1–H16": 1.79, "Al1–H17": 1.77}, "bader_charge_e": -0.91, "bader_charges_e": {"Al1": 1.59, "C2": 0.32, "N6": -0.97, "C7": 0.32, "C11": 0.32}, "work_function_eV": {"the_layer_alone": 3.4, "with_it": 3.21}, "to_the_nearest_spectators_Å": ["H13–H(l) 2.54"]}}, "notes": ["Some of the clean face's values are from a cell of another width."], "run_times": ["a search for a fragment's layers with the learned potential PET-MAD (245 atoms): 4,345 s on 16 vCPUs (AMD EPYC).", "anneals by molecular dynamics, and relaxations with a learned potential, and not DFT (137 atoms): 123 s on one shared H100.", "relaxations with a learned potential, and not DFT (137 atoms): 2 s on one shared H100.", "rev-vdW-DF2 relaxation of a slab in our DFT code, 6 runs (137 atoms): 148 to 807 s each on 16 vCPUs (AMD EPYC, Intel Xeon).", "rev-vdW-DF2 single point on a slab in our DFT code, with a search for lower electronic states, 4 runs (137 to 154 atoms): 72 to 753 s each on 16 vCPUs (AMD EPYC, Intel Xeon).", "a search for a fragment's poses with the learned potential PET-MAD (127 atoms): 2,120 s on 16 vCPUs (Intel Xeon).", "a search for a step's saddles with the learned potential PET-MAD, 2 runs (127 to 154 atoms): 2,223 to 2,275 s each on 16 vCPUs (AMD EPYC, Intel Xeon).", "a search for a fragment's poses among spectators with the learned potential PET-MAD (154 atoms): 1,404 s on 16 vCPUs (AMD EPYC).", "rev-vdW-DF2 search for a saddle and its ends in our DFT code, with the learned potential PET-MAD choosing the steps (154 atoms): 3,829 s on 16 vCPUs (Intel Xeon).", "r²SCAN+rVV10 single point on a slab in our DFT code, with a search for lower electronic states, 2 runs (137 to 154 atoms): 208 to 404 s each on 16 vCPUs (AMD EPYC, Intel Xeon).", "optB88-vdW single point on a slab in our DFT code, with a search for lower electronic states, 2 runs (137 to 154 atoms): 171 to 334 s each on 16 vCPUs (Intel Xeon).", "RPBE single point on a slab in our DFT code, with a search for lower electronic states, 2 runs (137 to 154 atoms): 68 to 98 s each on 16 vCPUs (AMD EPYC, Intel Xeon).", "rev-vdW-DF2 force constants of an adsorbate by finite differences in our DFT code, 3 runs (154 atoms): 574 to 2,143 s each on 16 vCPUs (AMD EPYC, Intel Xeon)."]}